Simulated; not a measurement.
{"formula": "Mg30NiFeO32", "space_group": "P4/mmm", "property": "effective masses", "method": {"name": "r²SCAN+U without spin–orbit coupling or phonons, as the bare bands' conductivity masses, averaged over each edge's carriers at 300 K", "program": "The DFT code and BoltzTraP2 26.3.1"}, "notes": ["A carrier's mass is the harmonic mean over directions.", "The distance to the next band is the least at one k-point, among the states within 0.1 eV of the edge.", "A density-of-states mass is that of one band with both spins which would hold as many carriers.", "The moments are held in their order, which a real crystal may have lost at 300 K. Another order, even of nearly the same energy, can halve or double a heavy mass.", "Values are capped at 50 mₑ. A heavier mass is only rough, and the interpolation's noise can make it far too light.", "The calculated cell is nearly 32 copies of a smaller one. That folds the bands, so the next band can be the same one, brought from another wavevector.", "These masses can depend strongly on the U, and with the same U two codes differed by a quarter in one of our tests. Real carriers in such a crystal may hop as small polarons, which are left out.", "The remaining notes are on the crystal's structure and ground state.", "In our tests on oxides, the gap in r²SCAN with a U missed measured ones by 0.5 eV on average, and was about as often too wide as too narrow.", "r²SCAN+U can choose the wrong magnetic order, or give one to a crystal that really has none."], "caution": "Some of these results are doubtful; see the notes after them.", "structure": {"cell": {"a": 8.425, "c": 8.401}, "sites": [["Mg", "1a", 0, 0, 0], ["Mg", "1c", 0.5, 0.5, 0], ["Mg", "2e", 0, 0.5, 0.5], ["Mg", "2f", 0, 0.5, 0], ["Mg", "4j", 0.2499, 0.2499, 0], ["Mg", "4k", 0.2497, 0.2497, 0.5], ["Mg", "8s", 0.2493, 0, 0.2508], ["Mg", "8t", 0.2485, 0.5, 0.2502], ["Ni", "1b", 0, 0, 0.5], ["Fe", "1d", 0.5, 0.5, 0.5], ["O", "2g", 0, 0, 0.2484], ["O", "2h", 0.5, 0.5, 0.2498], ["O", "4i", 0, 0.5, 0.2491], ["O", "4l", 0.2498, 0, 0], ["O", "4m", 0.2504, 0, 0.5], ["O", "4n", 0.2504, 0.5, 0], ["O", "4o", 0.2432, 0.5, 0.5], ["O", "8r", 0.2501, 0.2501, 0.2502]], "relaxed_in": "r²SCAN+U (U = 2.4 eV on Ni and 2.5 eV on Fe)", "starting_structure": "a calculated one from the Materials Project"}, "values": {"electron_mass_mₑ": "over 50", "electron_masses_by_direction_mₑ": {"in the ab plane": "over 50", "along c": "over 50"}, "electron_density_of_states_mass_mₑ": 15, "effective_density_of_conduction_states_at_300_K_per_cm3": 1.4e+21, "distance_to_the_next_conduction_band_of_its_spin_eV": 0.0, "distance_to_the_conduction_bottom_of_the_other_spin_eV": 0.58, "hole_mass_mₑ": "over 50", "hole_masses_by_direction_mₑ": {"in the ab plane": "over 50", "along c": "over 50"}, "hole_density_of_states_mass_mₑ": 14, "effective_density_of_valence_states_at_300_K_per_cm3": 1.3e+21, "distance_to_the_next_valence_band_of_its_spin_eV": 1.55, "distance_to_the_valence_top_of_the_other_spin_eV": 0.93}, "ground_state": {"method": "r²SCAN+U", "program": "dft", "energy_above_hull_meV_per_atom": 5, "magnetic_order": "ferrimagnetic", "kind_of_order_is_decided_in_this_method": false}, "notes_on_the_results": {"notes": ["Electrons: 110 mₑ in the ab plane and 53 along c, with a harmonic mean of 80. Their density-of-states mass, that of one band with both spins which would hold as many carriers as all their valleys do, is 14.6 mₑ. At the edge's own wavevector, the next band of its spin lies 0.06 eV higher. Among the states within 0.1 eV of the edge, that vertical distance falls to zero. The other spin's edge lies about 0.58 eV higher.", "Holes: 370 mₑ in the ab plane and over 100000 along c, with a harmonic mean of 550. Their density-of-states mass, that of one band with both spins which would hold as many carriers as all their valleys do, is 14.2 mₑ. At the edge's own wavevector, the next band of its spin lies 1.65 eV lower. Among the states within 0.1 eV of the edge, that vertical distance falls to about 1.55 eV. The other spin's edge lies about 0.93 eV lower.", "The remaining notes are on the crystal's structure and ground state.", "The lowest calculated mixture of competing phases rests on the fitted energy of Ni, with which that metal's compounds are usually off by 0.1 eV for each of its atoms, and seldom by over 0.3. Alloys and other metal-rich compounds of Ni are left out in r²SCAN+U, and one of them might lower the mixture.", "The magnetic order is undecided, since the lowest states are too close to rank with confidence."], "on_the_method": {"known_error": "We have no test on magnets or on bands as narrow as its electrons' and holes', whose masses depend strongly on the functional and the U, and whose real carriers often hop as small polarons."}}, "run_times": {"this_property": ["r²SCAN+U single point with band energies, 6 runs (64 atoms, 150 k-points, spin-polarised): from 52 s (bands at 18 k-points) to 5.8 min (bands at 160 k-points) on 16 vCPUs, summing to 18 min.", "BoltzTraP2, band interpolation and Boltzmann transport (64 atoms, 3 bands, 18 irreducible k-points): 2 s on 4 vCPUs (Intel Xeon).", "Together these used 4.8 vCPU-hours."]}}